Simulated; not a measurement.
{"formula": "Ni3Pt4Sb", "space_group": "I4/mmm", "property": "Mössbauer parameters", "of": {"nucleus": "121Sb"}, "method": {"name": "r²SCAN", "program": "dft", "known_error": "In our tests its isomer shifts missed 16 measured ones by 0.5 mm/s on average, and its quadrupole couplings missed 83 measured ones of various elements, three of them Sb's, by 10% in the median."}, "notes": ["The parameters are for atoms at rest. Velocities are for the γ ray of 37.13 keV. The coupling is eQVzz, for the ground level's tabulated quadrupole moment Q of −543 mb (Stone, IAEA, INDC(NDS)-0833, 2021).", "The hyperfine field rests on the calculated magnetic order, leaves out its orbital and dipolar parts, and isn't given as a value. At Sb in Pd₂MnSb it was 15% too large (Phys. Rev. C 13, OSTI 7362589).", "The isomer shift is against InSb, from the density at the nucleus by a straight line that is fitted to the measured shifts of 16 sites. In our tests that line put InSb itself at +0.47 mm/s, and not at zero. How well it ranks similar crystals hasn't been tested.", "Spin–orbit coupling is left out, which can move the gradients at and beside Pt and Sb. In our tests it moved some heavy elements' by next to nothing, and Bi's in Bi₂Se₃ by over half.", "The gradients are those of the magnetic state, whose order, uneven filling of the orbitals or slight distortion can give a site a gradient or an asymmetry that the structure's symmetry forbids.", "The remaining notes are on the crystal's structure and ground state.", "r²SCAN can give a metal moments that are too large, or that the real one lacks, and can choose the wrong order."], "caution": "Some of these results are doubtful; see the notes after them.", "structure": {"cell": {"a": 3.925, "c": 14.78}, "sites": [["Ni", "2a", 0, 0, 0], ["Ni", "4e", 0, 0, 0.2483], ["Pt", "8g", 0, 0.5, 0.1326], ["Sb", "2b", 0, 0, 0.5]], "relaxed_in": "r²SCAN", "starting_structure": "a calculated one from the Alexandria database"}, "values": {"sites": {"Sb": {"isomer_shift_mm_per_s": 1.93, "quadrupole_coupling_mm_per_s": 0.52, "Vzz_1e21_V_per_m2": -1.18, "asymmetry": 0, "Vzz_axis": "along c", "contact_hyperfine_field_T": null}}}, "ground_state": {"method": "r²SCAN", "program": "dft", "energy_above_hull_meV_per_atom": 60, "magnetic_order": "ferromagnetic", "kind_of_order_is_decided_in_this_method": false}, "notes_on_the_results": {"notes": ["At Sb, a coarser mesh of k-points changes the quadrupole coupling by 0.03 mm/s.", "At Sb the calculation gives a contact hyperfine field of −0.7 T, counted as positive along the crystal's net spin moment.", "By Löwdin's projections, Sb's valence shell holds 1.63 s and 3.34 p electrons, of which the p orbital along the axis of Vzz holds 1.12 electrons, and the two across it 1.11 each on average. These counts move charge from anions to cations, so they compare only between sites with like neighbours, and to about 0.03 electron. In our tests an imbalance of under 0.2 electron followed the gradient poorly. In a few test crystals an s electron was worth about −19 mm/s of shift, and a p electron +1.", "The remaining notes are on the crystal's structure and ground state.", "The magnetic order is undecided, since the lowest states are too close to rank with confidence."]}, "run_times": {"this_property": ["r²SCAN single point with electric field gradients, 2 runs (8 atoms, spin-polarised): 56 s (1,728 k-points) and 86 s (3,456 k-points) on 16 vCPUs (AMD EPYC).", "r²SCAN single point (8 atoms, 800 k-points, spin-polarised): 90 s on 4 vCPUs (AMD EPYC).", "Together these used 44 vCPU-minutes."]}}